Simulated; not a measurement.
{"formula": "KHF2", "space_group": "I4/mcm", "property": "the optical frequencies, with the atoms that move in each", "method": {"name": "lattice dynamics at Γ, starting from the crystal as relaxed in BEEF-vdW", "program": "VASP 6.6.1", "run_in": "BEEF-vdW", "as_run": ["VASP calculated the vibrations at Γ from displacements in BEEF-vdW, for the relaxed crystal."], "in_general": "The harmonic frequencies at the zone centre of the primitive cell are calculated in the ground state's own method and magnetic order, for a metal or an insulator. They leave out the longitudinal shift, anharmonicity and the rest of the zone, so they can't show that a crystal is stable. Against 15 or more crystals' measurements, r²SCAN's and HSE06's highest frequency was typically 2 or 3% off, more if soft. Our DFT code gives the force constants, or VASP the forces on displaced atoms, from which our own scripts take them. The scripts impose the crystal's symmetry and the acoustic sum rule, and find the modes."}, "notes": ["VASP calculated the vibrations at Γ from displacements in BEEF-vdW, for the relaxed crystal."], "values": {"lowest_optical_vibration_at_Γ_in_cm⁻¹": 97, "highest_vibration_at_Γ_without_the_longitudinal_shift_in_cm⁻¹": 1286}, "structure": {"cell": {"a": 5.837, "c": 6.991}, "sites": [["K", "4a", 0, 0, 0.25], ["H", "4d", 0, 0.5, 0], ["F", "8h", 0.1393, 0.6393, 0]], "relaxed_in": "BEEF-vdW", "starting_structure": "a measured one from the Crystallography Open Database"}, "notes_on_the_results": {"notes": ["Optical vibrations at Γ in cm⁻¹, each with the element that has the largest share of its kinetic energy: 97 (×2, 62% K), 107 (97% F), 123 (×2, 57% F), 131 (100% F), 133 (×2, 62% F), 136 (50% K), 144 (69% K), 169 (×2, 90% F), 186 (69% F), 615 (100% F), 623 (100% F), 1191 (×2, 98% H), 1230 (98% H), 1274 (97% H), 1286 (×2, 97% H). In a polar crystal these are the transverse frequencies.", "Each element's frequency in cm⁻¹, if one of its atoms moved in every primitive cell, all in step, with the other atoms held, as a root mean square over sites and directions: K 114, H 1229 and F 309. The root mean square of all the frequencies at Γ, with the three acoustic ones as zero, is 655 cm⁻¹."]}, "run_times": {"this_calculation": ["VASP, BEEF-vdW forces in one displaced cell for Γ phonons, 7 runs (8 atoms, 72 k-points): 36 s to 1.7 min each on 16 vCPUs, summing to 6.8 min."]}}